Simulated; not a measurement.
{"formula": "SrIrO3", "space_group": "Pnma", "property": "vacancy", "of": {"defect": "Ir vacancy", "charge": 0}, "method": {"name": "r²SCAN supercell, relaxed in a fixed cell", "program": "dft", "known_error": "In 25 pure metals the vacancy's energy was 0.3 eV from the measured one on average and up to 1.1 eV off; no alloy or metallic compound was checked, and of magnetic compounds only two oxides, whose O vacancies were 0.3 and 0.9 eV too high."}, "notes": ["It is in a ferromagnetic supercell of 80 atoms that repeats every 11.2 Å.", "The values leave out spin–orbit coupling.", "The remaining notes are on the crystal's structure and ground state.", "A real form can lie above another if it is made at high pressure or temperature. DFT can also misrank two forms, as r²SCAN puts rutile above anatase, and hcp Co above bcc.", "Without a U, r²SCAN can turn an insulating oxide or halide with moments into a metal.", "r²SCAN can give a metal moments that are too large, or that the real one lacks, and can choose the wrong order."], "caution": "Some of these results are doubtful; see the notes after them.", "values": {"formation_energy_with_its_atom_put_in_its_element_eV": 0.31, "the_same_with_no_atom_moved_eV": 3.43, "element_as": "fcc Ir (space group Fm-3m)", "change_of_net_moment_muB": 3.3}, "structure": {"cell": {"a": 5.594, "b": 7.883, "c": 5.581}, "sites": [["Sr", "4c", 0.0381, 0.25, 0.4932], ["Ir", "4a", 0, 0, 0], ["O", "4c", 0.4874, 0.25, 0.5751], ["O", "8d", 0.208, 0.5385, 0.7078]], "relaxed_in": "r²SCAN", "starting_structure": "a calculated one from the Materials Project"}, "ground_state": {"method": "r²SCAN", "program": "dft", "energy_above_hull_meV_per_atom": 50, "magnetic_order": "ferromagnetic"}, "notes_on_the_results": {"notes": ["Relaxing moves the nearest atoms: 6 O by 0.11 Å outwards on average. The distances that shorten by 0.4 Å or more, to under 3.6 Å, are 2 O–Sr from 3.37 to 2.96 Å.", "A learned potential (PET-OMat) gave DFT its first guess, and found no other low minimum by pushing the atoms around this vacancy. From the undistorted crystal, DFT reached the same energy.", "The crystal lies above a mixture that has elemental Ir, so Ir's chemical potential in it may be above the element's, which would raise the energy by as much.", "The remaining notes are on the crystal's structure and ground state.", "The crystal lies 50 meV per atom above another structure of this formula, one built by analogy with a form of CaIrO₃, in space group Cmcm.", "The moments vanish in a run with spin–orbit coupling, so the magnetic order that is given may exist only without it."]}, "run_times": {"this_property": ["The learned potential PET-OMat, relaxations of a supercell with a vacancy (79 atoms, 1 defect position): 84 s on 16 vCPUs (AMD EPYC).", "r²SCAN relaxation in a fixed cell, 3 runs (16 k-points, spin-polarised): from 99 s (79 atoms, 7 steps) to 1.9 min (80 atoms, 5 steps) on 16 vCPUs (AMD EPYC), summing to 5.4 min.", "r²SCAN single point, 2 runs (20 atoms, spin-polarised): 22 s (64 k-points) and 1.7 min (576 k-points) on 4 vCPUs.", "r²SCAN single point, 2 runs (79 atoms, spin-polarised): 79 s (16 k-points) and 6.3 min (144 k-points) on 16 vCPUs (AMD EPYC).", "Together these used 4.0 vCPU-hours.", "Its runs, timed or not, include those on the perfect crystal, but not any shared ones behind its element's energy."]}}